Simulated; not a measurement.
{"formula": "La2YRh", "space_group": "Pnma", "property": "electric field gradients and quadrupole couplings", "method": {"name": "r²SCAN", "program": "dft", "known_error": "In our tests on 74 crystals, none a known magnet or with a U, 83 quadrupole couplings lay typically 10% from the measured ones, but small ones can be far off, and in four salts with nearly degenerate d orbitals Fe's Mössbauer splittings were mostly 1.6 to 3 times too large."}, "notes": ["The gradients are for atoms at rest. Vzz is the tensor's principal value of largest size. A coupling is the size of eQVzz/h, for the isotope's tabulated quadrupole moment Q (Stone, IAEA, INDC(NDS)-0833, 2021).", "The gradients are those of the magnetic state, whose order, uneven filling of the orbitals or slight distortion can give a site a gradient or an asymmetry that the structure's symmetry forbids. Where it makes a site's atoms differ, the largest is given. An NQR line leaves out the hyperfine field of that order, which would split it."], "caution": "Some of these results are doubtful; see the notes after them.", "structure": {"cell": {"a": 7.315, "b": 10.304, "c": 6.429}, "sites": [["La", "8d", 0.1681, 0.0694, 0.1752], ["Y", "4c", 0.0431, 0.25, 0.6607], ["Rh", "4c", 0.3754, 0.25, 0.4335]], "relaxed_in": "r²SCAN", "starting_structure": "a calculated one from the Alexandria database"}, "values": {"sites": {"La": {"Vzz_1e21_V_per_m2": -5.21, "asymmetry": 0.75, "Vzz_axis": "at 45° to its shortest bond (to Rh)", "isotope": "139La", "quadrupole_coupling_size_MHz": 26.0, "highest_NQR_line_MHz": 5.22}, "Y": {"Vzz_1e21_V_per_m2": -7.57, "asymmetry": 0.2}, "Rh": {"Vzz_1e21_V_per_m2": 9.28, "asymmetry": 0.44}}}, "ground_state": {"method": "r²SCAN", "program": "dft", "energy_above_hull_meV_per_atom": 22, "magnetic_order": "ferromagnetic", "kind_of_order_is_decided_in_this_method": false}, "notes_on_the_results": {"notes": ["At Y and Rh, a coarser mesh of k-points may change the gradient by up to a quarter, or by 0.04 × 10²¹ V/m² where it is small.", "The remaining notes are on the crystal's structure and ground state.", "The magnetic order is undecided, since a rougher run with opposed spins, which are slight within the atomic spheres, ended near or below parallel spins and wasn't followed up. DFT often gives a metal weak moments that the real one lacks, so this one's may not be real."]}, "run_times": {"this_property": ["r²SCAN single point with electric field gradients, 2 runs (16 atoms, spin-polarised): 61 s (200 k-points) and 1.9 min (400 k-points) on 16 vCPUs (AMD EPYC)."]}}